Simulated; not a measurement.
{"formula": "TaFeRhGa", "space_group": "F-43m", "property": "magnetic ground state among collinear orders", "method": {"name": "r²SCAN", "program": "dft", "known_error": "On metals of V to Ni other than oxides and halides in our tests, it told rightly whether a magnet has a net moment or is an antiferromagnet in 82 of 96, made strong magnets' net moments 14% too large on average, and gave moments to 13 of 22 that have no magnetic order. Its competing phases and elements may have used any of our builds. Put on one zero, their energies agreed within 0.13 meV per atom in nine of ten, but about one magnetic run in fifty ended in another state."}, "notes": ["The moments are spins alone, and a site's is that within a sphere whose radius is about 0.4 of its atom's shortest bond.", "The values with spin–orbit coupling rest on a further run, with no atom moved and the spins started along c. All the others leave it out.", "r²SCAN puts the magnetic metals Cr, Fe and Co too low in energy beside many of their compounds, so one that has been made can seem unstable, most of all where that element is among its competing phases.", "Plain r²SCAN's moments in the antiferromagnetic metals that we tested were about right where the measured ones are large, but 1 to 2 μB too high where those are about 2 μB or less. Plain r²SCAN also gives moments, small or large, to many metals that have no magnetic order."], "caution": "Some of these results are doubtful; see the notes after them.", "structure": {"cell": {"a": 6.087}, "sites": [["Ta", "4a", 0, 0, 0], ["Fe", "4c", 0.25, 0.25, 0.25], ["Rh", "4d", 0.75, 0.75, 0.75], ["Ga", "4b", 0.5, 0.5, 0.5]], "relaxed_in": "r²SCAN", "starting_structure": "a calculated one from the Open Quantum Materials Database"}, "values": {"magnetic_order": "antiferromagnetic", "kind_of_order_is_decided_in_this_method": true, "net_moment_μB_per_formula_unit": 0.0, "site_moments_μB": {"Fe": [1.98, -1.98], "Rh": [0.16, -0.16]}, "with_spin_orbit": {"sizes_of_spin_moments_μB": {"Fe": 1.98, "Rh": 0.15}}, "without_it_on_the_same_k_points": {"sizes_of_spin_moments_μB": {"Fe": 1.98, "Rh": 0.16}}, "list_of_orders": [{"order": "the ground state's order (spins opposed in 2/3 of the Fe–Fe pairs at 4.29 Å and none at 6.07 Å)", "energy_meV_per_magnetic_atom": -144}, {"order": "spins opposed in 2/3 of the Fe–Fe pairs at 4.29 Å and 1/3 at 6.07 Å", "energy_meV_per_magnetic_atom": -101}, {"order": "parallel spins (1.3 μB on Fe)", "energy_meV_per_magnetic_atom": 0}, {"order": "spins opposed in half of the Fe–Fe pairs at 4.29 Å and all at 6.07 Å", "energy_meV_per_magnetic_atom": 41}]}, "ground_state": {"method": "r²SCAN", "program": "dft", "energy_above_hull_meV_per_atom": 37}, "notes_on_the_results": {"notes": ["By their coarse meshes of k-points, the list's energies can be several meV off.", "Spins are opposed in 2/3 of the Fe–Fe pairs at 4.30 Å and in none at 6.09 Å. The spins form alternating (100) layers, 3.0 Å apart.", "This is the lowest state found from nine collinear starts. The list's distances and energies, per Fe, are from rougher runs with fewer k-points, on the structure relaxed from parallel spins. With the two compared states relaxed and with the full k-points, this state lies 147 meV per Fe below parallel spins. The list leaves out the state without moments, which lies at +389.", "In its magnetic order, a distortion strains the crystal by up to 0.4%, which is averaged out in the structure that is given."]}}